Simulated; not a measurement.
{"material": "amorphous Al₀.₈Zr₀.₂O₁.₆ on Ge₇Sn", "family": "amorphous insulators on silicon, germanium and other cubic channels", "design": {"channel": "Ge7Sn", "host": "Al", "guest": "Zr", "share": 0.2, "nitrogen": 0}, "what": "one periodic stack of amorphous Al₀.₈Zr₀.₂O₁.₆ and Ge₇Sn(001), with two interfaces", "formula": "Al48Sn12Zr12Ge76O112", "method": "A stack is periodic, with two abrupt interfaces on Ge₇Sn(001), and has no native oxide, interlayer, hydrogen or fixed charge. The insulator has just enough extra anions to take the electrons of the faces' cut bonds. The channel is an unstrained, ordered cell of eight atoms, and not a random alloy. The insulator was melted and quenched between the faces by the learned potential PET-MAD, with every mass set to 25 u, under restraints that keep the channel whole, its back bonds free of anions, the anions apart and the film unpolarised. Then r²SCAN relaxed it for up to about eight steps at one k-point, with the channel's inner planes held, and lined up the two sides by the potentials at their atoms. The insulator's edges are medians over 6 cells of the glass alone, which PET-MAD quenched and r²SCAN relaxed. They are from PBE0 with 1/ε∞ of exact exchange, in one snapshot of PET-MAD's zero-point and 300 K vibrations. The channel's edges are HSE06's at r²SCAN's lattice, with the valence edge raised as spin–orbit coupling raises r²SCAN's. The code is our DFT code, but for the channel's lattice and spin–orbit shift and the glass's ε∞, which are VASP's.", "check_against_measurements": {"summary": "This method failed its check, against internal photoemission from one group on 12 channels and photoemission from seven groups on silicon. Between channels, a change in the insulator's conduction edge over the channel's valence edge was 0.68 eV off (root mean square), where 0.5 was allowed and predicting no change gives 0.70. A change of insulator was 0.69 eV off for electrons, against 0.64, and 0.87 for holes, against 0.92. Without silica, both were about twice as far off as predicting no change. Against internal photoemission, the conduction edges of insulators other than silica lay 0.5 eV too low on silicon, on average, and 0.5 eV too high on germanium. Barriers for holes were 0.7 eV too high on average, and Al₂O₃'s and HfO₂'s on silicon 0.9 to 2.3 eV too high. Nine of the alloy channels weren't compared, SiGe among them. The channel's gap, which the barrier for electrons subtracts, is unchecked, as are the density, the permittivity and the bonds.", "properties": {}}, "caveats": ["The potential feels no long-range field, and it sets where the ions near the interface end up, and so the interface's dipole. Melting eight pairs again in r²SCAN moved their mean barriers by up to 0.7 eV, and the standard errors leave that out.", "A stack has a gap if r²SCAN gives it over 0.3 eV at its one k-point. The others are averaged in, and the mean is unsound if they are the majority.", "By our own rule, a cell is partly crystallised if its cations' strongest Bragg peak is over half a perfect crystal's. Glassy ones have 0.15 to 0.4 of it, and some lie between.", "The hybrid's gaps of these glasses can miss those of real films by about 2 eV either way. Silica's is 9.9 eV against a measured 8.9 (Afanas'ev and Stesmans, 2000)."], "caution": "Some of these results are doubtful; see the notes after them.", "against_photoemission": "This very pair wasn't compared. In the check's Al₂O₃ on Ge₇Sn, the insulator's conduction edge over the channel's valence edge is within 0.1 eV of one group's measured value, and the barrier for holes is 0.97 eV above what follows from that group's gap of the insulator. This design may miss by another amount.", "this_stack": {"electron_barrier_ev": 3.603, "hole_barrier_ev": 3.296, "r2scan_gap_at_one_k_point_ev": 0.74}, "mean_of_all_stacks": {"electron_barrier_ev": 3.314, "hole_barrier_ev": 3.587, "percent_with_a_gap": 80.0}, "partly_crystallised": false, "strongest_bragg_peak_of_the_cations": 0.176, "mean_atom_of_the_channel_faces": {"bonds_to_insulator_anions": 2.062, "bonds_to_insulator_cations": 0.125, "bonds_along_the_face": 0.125, "share_with_under_four_bonds": 0.0}, "largest_force_left_ev_angstrom": 0.48, "quench_ps": 13.8, "structure_from_learned_potential": {"lattice_angstrom": [[11.592, 0.0, 0.0], [0.0, 11.592, 0.0], [0.0, 0.0, 33.218]], "sites_fractional": [["Ge", 0.0173, 0.996, 0.4302], ["Ge", 0.2926, 0.3015, 0.432], ["Ge", 0.9937, 0.4804, 0.433], ["Ge", 0.2803, 0.833, 0.4383], ["Ge", 0.5411, 0.9489, 0.4586], ["Ge", 0.7756, 0.2744, 0.4349], ["Ge", 0.4562, 0.4441, 0.4432], ["Ge", 0.7946, 0.8323, 0.4427], ["Ge", 0.1354, 0.38, 0.3897], ["Sn", 0.3678, 0.11, 0.3984], ["Ge", 0.1298, 0.8751, 0.3868], ["Sn", 0.3768, 0.6374, 0.4064], ["Ge", 0.6192, 0.3744, 0.3972], ["Sn", 0.8805, 0.1274, 0.3902], ["Ge", 0.6299, 0.8754, 0.3928], ["Sn", 0.8666, 0.6423, 0.3988], ["Ge", 0.0107, 0.2572, 0.3473], ["Ge", 0.2462, 0.9989, 0.3459], ["Ge", 0.0023, 0.7473, 0.3484], ["Ge", 0.2562, 0.5121, 0.3507], ["Ge", 0.5052, 0.2446, 0.352], ["Ge", 0.7454, 0.9991, 0.3479], ["Ge", 0.5039, 0.7486, 0.3517], ["Ge", 0.7456, 0.5011, 0.352], ["Ge", 0.125, 0.125, 0.3068], ["Ge", 0.375, 0.375, 0.3068], ["Ge", 0.125, 0.625, 0.3068], ["Ge", 0.375, 0.875, 0.3068], ["Ge", 0.625, 0.125, 0.3068], ["Ge", 0.875, 0.375, 0.3068], ["Ge", 0.625, 0.625, 0.3068], ["Ge", 0.875, 0.875, 0.3068], ["Ge", 0.0041, 0.9959, 0.2646], ["Ge", 0.2459, 0.2541, 0.2646], ["Ge", 0.0041, 0.4959, 0.2646], ["Ge", 0.2459, 0.7541, 0.2646], ["Ge", 0.5041, 0.9959, 0.2646], ["Ge", 0.7459, 0.2541, 0.2646], ["Ge", 0.5041, 0.4959, 0.2646], ["Ge", 0.7459, 0.7541, 0.2646], ["Ge", 0.125, 0.375, 0.2195], ["Sn", 0.375, 0.125, 0.2195], ["Ge", 0.125, 0.875, 0.2195], ["Sn", 0.375, 0.625, 0.2195], ["Ge", 0.625, 0.375, 0.2195], ["Sn", 0.875, 0.125, 0.2195], ["Ge", 0.625, 0.875, 0.2195], ["Sn", 0.875, 0.625, 0.2195], ["Ge", 0.0041, 0.2541, 0.1745], ["Ge", 0.2459, 0.9959, 0.1745], ["Ge", 0.0041, 0.7541, 0.1745], ["Ge", 0.2459, 0.4959, 0.1745], ["Ge", 0.5041, 0.2541, 0.1745], ["Ge", 0.7459, 0.9959, 0.1745], ["Ge", 0.5041, 0.7541, 0.1745], ["Ge", 0.7459, 0.4959, 0.1745], ["Ge", 0.125, 0.125, 0.1323], ["Ge", 0.375, 0.375, 0.1323], ["Ge", 0.125, 0.625, 0.1323], ["Ge", 0.375, 0.875, 0.1323], ["Ge", 0.625, 0.125, 0.1323], ["Ge", 0.875, 0.375, 0.1323], ["Ge", 0.625, 0.625, 0.1323], ["Ge", 0.875, 0.875, 0.1323], ["Ge", 0.9967, 0.0008, 0.089], ["Ge", 0.2537, 0.2556, 0.0871], ["Ge", 0.0049, 0.5002, 0.0891], ["Ge", 0.2453, 0.7582, 0.0873], ["Ge", 0.4996, 0.0012, 0.0892], ["Ge", 0.7492, 0.2589, 0.0918], ["Ge", 0.5036, 0.5018, 0.0868], ["Ge", 0.7504, 0.7551, 0.088], ["Ge", 0.1437, 0.3991, 0.045], ["Sn", 0.3849, 0.1299, 0.0376], ["Ge", 0.1172, 0.8846, 0.0436], ["Sn", 0.3826, 0.6408, 0.0387], ["Ge", 0.6475, 0.3891, 0.0468], ["Sn", 0.8822, 0.1486, 0.0433], ["Ge", 0.6334, 0.8908, 0.0462], ["Sn", 0.8832, 0.6298, 0.041], ["Ge", 0.0289, 0.276, 0.0003], ["Ge", 0.2089, 0.0367, 0.001], ["Ge", 0.028, 0.7408, 0.9925], ["Ge", 0.2388, 0.5343, 0.9906], ["Ge", 0.546, 0.2576, 0.0026], ["Ge", 0.7271, 0.0414, 0.0017], ["Ge", 0.498, 0.8045, 0.9978], ["Ge", 0.7566, 0.5035, 0.9926], ["Al", 0.8188, 0.7775, 0.6324], ["O", 0.5257, 0.7769, 0.9433], ["O", 0.7674, 0.2207, 0.4846], ["Zr", 0.5103, 0.4261, 0.697], ["O", 0.4976, 0.3464, 0.8126], ["Al", 0.4265, 0.3412, 0.9293], ["Al", 0.6476, 0.8888, 0.8714], ["Al", 0.8826, 0.138, 0.7215], ["Al", 0.0283, 0.0761, 0.7797], ["O", 0.3159, 0.9095, 0.5594], ["Al", 0.4388, 0.8273, 0.5497], ["O", 0.405, 0.3246, 0.6648], ["O", 0.9172, 0.5514, 0.895], ["O", 0.5621, 0.6087, 0.7221], ["Al", 0.8304, 0.719, 0.7866], ["Al", 0.601, 0.2922, 0.7767], ["Al", 0.1395, 0.1694, 0.4958], ["O", 0.0093, 0.2296, 0.5065], ["O", 0.8835, 0.3784, 0.45], ["O", 0.5325, 0.8155, 0.8512], ["O", 0.2752, 0.8665, 0.8106], ["O", 0.8169, 0.3089, 0.5625], ["O", 0.201, 0.6802, 0.766], ["O", 0.6092, 0.6034, 0.8824], ["Al", 0.6418, 0.6823, 0.9245], ["Zr", 0.5792, 0.6189, 0.6019], ["Al", 0.6564, 0.9752, 0.5943], ["O", 0.9065, 0.7676, 0.5927], ["O", 0.0572, 0.7776, 0.823], ["Zr", 0.916, 0.3595, 0.5192], ["O", 0.3397, 0.1129, 0.6095], ["Al", 0.2241, 0.1711, 0.5795], ["Zr", 0.72, 0.9878, 0.7749], ["Zr", 0.2639, 0.5086, 0.8787], ["Al", 0.144, 0.3949, 0.5986], ["O", 0.6392, 0.1492, 0.9708], ["O", 0.1996, 0.9521, 0.9585], ["O", 0.5096, 0.582, 0.8051], ["Al", 0.4598, 0.9379, 0.7109], ["O", 0.8862, 0.0339, 0.7634], ["O", 0.9418, 0.1073, 0.6694], ["O", 0.76, 0.0285, 0.7057], ["O", 0.5107, 0.9156, 0.5912], ["O", 0.6925, 0.1899, 0.7994], ["O", 0.7342, 0.4846, 0.5097], ["O", 0.055, 0.8912, 0.5389], ["O", 0.8035, 0.9703, 0.9648], ["O", 0.7308, 0.8021, 0.9073], ["O", 0.006, 0.5303, 0.8032], ["Al", 0.2645, 0.8069, 0.6835], ["O", 0.9384, 0.6354, 0.5273], ["Al", 0.9947, 0.7459, 0.7019], ["O", 0.061, 0.3805, 0.6461], ["Al", 0.2089, 0.9892, 0.9085], ["Al", 0.0629, 0.6641, 0.7876], ["Al", 0.9306, 0.4141, 0.9203], ["Zr", 0.6137, 0.134, 0.6997], ["Zr", 0.0041, 0.7198, 0.8797], ["O", 0.7028, 0.9372, 0.4722], ["O", 0.3599, 0.6789, 0.8681], ["O", 0.1067, 0.0699, 0.8267], ["Al", 0.47, 0.9216, 0.929], ["O", 0.4148, 0.6846, 0.5688], ["Al", 0.2724, 0.611, 0.5702], ["O", 0.6987, 0.9462, 0.5451], ["Al", 0.8509, 0.8751, 0.9299], ["O", 0.6095, 0.4588, 0.5803], ["O", 0.7055, 0.3874, 0.8507], ["Zr", 0.6905, 0.295, 0.6039], ["O", 0.0086, 0.1991, 0.7451], ["O", 0.5062, 0.824, 0.6818], ["O", 0.1602, 0.8754, 0.8773], ["O", 0.7546, 0.9272, 0.6298], ["Al", 0.4081, 0.4642, 0.7951], ["O", 0.322, 0.6666, 0.6959], ["Al", 0.5563, 0.3708, 0.8627], ["O", 0.8417, 0.2941, 0.6398], ["Al", 0.0074, 0.7605, 0.5566], ["O", 0.7661, 0.2369, 0.7159], ["Al", 0.6332, 0.1443, 0.914], ["Al", 0.1923, 0.93, 0.5283], ["O", 0.8963, 0.8371, 0.676], ["O", 0.6615, 0.3993, 0.6641], ["O", 0.1309, 0.8086, 0.7068], ["O", 0.1382, 0.677, 0.5564], ["O", 0.7373, 0.8251, 0.7713], ["O", 0.7338, 0.9667, 0.8376], ["O", 0.3551, 0.9358, 0.8958], ["Al", 0.2557, 0.5707, 0.7321], ["O", 0.3275, 0.2381, 0.9432], ["O", 0.7576, 0.7341, 0.4832], ["O", 0.5288, 0.2488, 0.7313], ["O", 0.4894, 0.5713, 0.6506], ["O", 0.513, 0.3718, 0.971], ["Al", 0.214, 0.8422, 0.7582], ["O", 0.4484, 0.062, 0.6793], ["O", 0.4418, 0.942, 0.9809], ["O", 0.127, 0.0665, 0.4577], ["Al", 0.8505, 0.9791, 0.667], ["O", 0.7024, 0.6833, 0.6327], ["O", 0.1177, 0.3017, 0.8043], ["Zr", 0.0127, 0.3788, 0.7663], ["O", 0.5955, 0.27, 0.541], ["O", 0.3744, 0.4754, 0.743], ["Zr", 0.6704, 0.1226, 0.5211], ["Al", 0.3108, 0.386, 0.5218], ["Al", 0.6065, 0.416, 0.5283], ["O", 0.7582, 0.1578, 0.8853], ["O", 0.6787, 0.6119, 0.9683], ["O", 0.3866, 0.9575, 0.4348], ["Al", 0.7961, 0.2586, 0.8369], ["O", 0.3254, 0.8882, 0.7262], ["O", 0.1027, 0.9423, 0.7701], ["O", 0.5662, 0.0041, 0.743], ["O", 0.6692, 0.6973, 0.5487], ["Al", 0.7932, 0.3598, 0.6868], ["O", 0.0491, 0.4836, 0.482], ["Al", 0.4251, 0.1846, 0.648], ["O", 0.9521, 0.7126, 0.7533], ["Al", 0.7863, 0.6252, 0.5211], ["Al", 0.9871, 0.2399, 0.6393], ["O", 0.1496, 0.1286, 0.9013], ["O", 0.0424, 0.4319, 0.5581], ["Zr", 0.0716, 0.2312, 0.8543], ["O", 0.2836, 0.4845, 0.8216], ["Al", 0.3164, 0.823, 0.8596], ["O", 0.2507, 0.5231, 0.5238], ["Al", 0.1319, 0.9165, 0.8246], ["O", 0.9121, 0.1483, 0.8325], ["O", 0.9298, 0.8929, 0.4564], ["O", 0.2869, 0.872, 0.639], ["O", 0.434, 0.4365, 0.8868], ["O", 0.9629, 0.777, 0.9438], ["O", 0.2461, 0.8423, 0.4883], ["O", 0.5872, 0.9966, 0.9064], ["O", 0.0977, 0.2137, 0.6038], ["O", 0.9951, 0.6266, 0.6711], ["O", 0.174, 0.3485, 0.8875], ["Al", 0.6199, 0.5649, 0.7674], ["O", 0.4634, 0.4248, 0.501], ["O", 0.134, 0.622, 0.8828], ["Al", 0.6716, 0.8251, 0.5162], ["O", 0.2891, 0.4774, 0.9456], ["O", 0.1288, 0.4849, 0.7251], ["O", 0.7546, 0.5876, 0.788], ["O", 0.9171, 0.9381, 0.8885], ["O", 0.8682, 0.359, 0.7992], ["O", 0.2643, 0.3126, 0.5654], ["O", 0.8261, 0.4107, 0.9589], ["O", 0.5178, 0.8413, 0.5025], ["O", 0.9157, 0.4184, 0.7096], ["O", 0.5349, 0.0814, 0.4845], ["O", 0.2009, 0.0886, 0.5353], ["O", 0.2344, 0.5134, 0.6066], ["O", 0.8683, 0.6909, 0.8385], ["Al", 0.0854, 0.5546, 0.5279], ["Al", 0.0309, 0.4885, 0.6828], ["Al", 0.4771, 0.6814, 0.6884], ["O", 0.9231, 0.3358, 0.8741], ["Zr", 0.8476, 0.5056, 0.8378], ["Al", 0.506, 0.665, 0.8511], ["O", 0.1326, 0.1677, 0.9832], ["O", 0.5425, 0.2567, 0.8995], ["O", 0.1301, 0.637, 0.9754], ["O", 0.6278, 0.4222, 0.7506], ["Al", 0.8436, 0.0465, 0.8634], ["O", 0.6897, 0.1215, 0.5839], ["Al", 0.3652, 0.9576, 0.6086], ["O", 0.2489, 0.2834, 0.4852], ["O", 0.0422, 0.3334, 0.9493], ["O", 0.5809, 0.1904, 0.642], ["Al", 0.1834, 0.2528, 0.932]]}, "structure_after_r2scan": {"lattice_angstrom": [[11.592, 0.0, 0.0], [0.0, 11.592, 0.0], [0.0, 0.0, 33.218]], "sites_fractional": [["Ge", 0.9996, 0.9752, 0.4311], ["Ge", 0.2887, 0.272, 0.4335], ["Ge", 0.9823, 0.4614, 0.4365], ["Ge", 0.2675, 0.8049, 0.442], ["Ge", 0.514, 0.9327, 0.4691], ["Ge", 0.7585, 0.2624, 0.4357], ["Ge", 0.439, 0.4256, 0.4462], ["Ge", 0.7669, 0.8084, 0.443], ["Ge", 0.1311, 0.3665, 0.3918], ["Sn", 0.3957, 0.0923, 0.3985], ["Ge", 0.1284, 0.8679, 0.3883], ["Sn", 0.3734, 0.6236, 0.4072], ["Ge", 0.6078, 0.3693, 0.3987], ["Sn", 0.8752, 0.1218, 0.3921], ["Ge", 0.6123, 0.8868, 0.3902], ["Sn", 0.8669, 0.6307, 0.3984], ["Ge", 0.005, 0.2518, 0.3478], ["Ge", 0.2481, 0.9971, 0.3485], ["Ge", 0.0003, 0.7449, 0.3485], ["Ge", 0.2498, 0.5027, 0.3516], ["Ge", 0.5002, 0.2457, 0.35], ["Ge", 0.7441, 0.9961, 0.3471], ["Ge", 0.4987, 0.7454, 0.3512], ["Ge", 0.7386, 0.4958, 0.3525], ["Ge", 0.125, 0.125, 0.3068], ["Ge", 0.375, 0.375, 0.3068], ["Ge", 0.125, 0.625, 0.3068], ["Ge", 0.375, 0.875, 0.3068], ["Ge", 0.625, 0.125, 0.3068], ["Ge", 0.875, 0.375, 0.3068], ["Ge", 0.625, 0.625, 0.3068], ["Ge", 0.875, 0.875, 0.3068], ["Ge", 0.0041, 0.9959, 0.2646], ["Ge", 0.2459, 0.2541, 0.2646], ["Ge", 0.0041, 0.4959, 0.2646], ["Ge", 0.2459, 0.7541, 0.2646], ["Ge", 0.5041, 0.9959, 0.2646], ["Ge", 0.7459, 0.2541, 0.2646], ["Ge", 0.5041, 0.4959, 0.2646], ["Ge", 0.7459, 0.7541, 0.2646], ["Ge", 0.125, 0.375, 0.2195], ["Sn", 0.375, 0.125, 0.2195], ["Ge", 0.125, 0.875, 0.2195], ["Sn", 0.375, 0.625, 0.2195], ["Ge", 0.625, 0.375, 0.2195], ["Sn", 0.875, 0.125, 0.2195], ["Ge", 0.625, 0.875, 0.2195], ["Sn", 0.875, 0.625, 0.2195], ["Ge", 0.0041, 0.2541, 0.1745], ["Ge", 0.2459, 0.9959, 0.1745], ["Ge", 0.0041, 0.7541, 0.1745], ["Ge", 0.2459, 0.4959, 0.1745], ["Ge", 0.5041, 0.2541, 0.1745], ["Ge", 0.7459, 0.9959, 0.1745], ["Ge", 0.5041, 0.7541, 0.1745], ["Ge", 0.7459, 0.4959, 0.1745], ["Ge", 0.125, 0.125, 0.1323], ["Ge", 0.375, 0.375, 0.1323], ["Ge", 0.125, 0.625, 0.1323], ["Ge", 0.375, 0.875, 0.1323], ["Ge", 0.625, 0.125, 0.1323], ["Ge", 0.875, 0.375, 0.1323], ["Ge", 0.625, 0.625, 0.1323], ["Ge", 0.875, 0.875, 0.1323], ["Ge", 0.9953, 0.9975, 0.09], ["Ge", 0.2537, 0.2527, 0.0878], ["Ge", 0.0037, 0.499, 0.0901], ["Ge", 0.2445, 0.7538, 0.0888], ["Ge", 0.4951, 0.0011, 0.0894], ["Ge", 0.7482, 0.2569, 0.0932], ["Ge", 0.5016, 0.4988, 0.0884], ["Ge", 0.7496, 0.7533, 0.0887], ["Ge", 0.135, 0.3874, 0.0466], ["Sn", 0.3733, 0.1214, 0.0362], ["Ge", 0.1092, 0.8703, 0.0463], ["Sn", 0.3745, 0.6291, 0.0397], ["Ge", 0.6348, 0.3758, 0.049], ["Sn", 0.8693, 0.1363, 0.0445], ["Ge", 0.6242, 0.882, 0.0479], ["Sn", 0.872, 0.6173, 0.0418], ["Ge", 0.019, 0.2591, 0.0052], ["Ge", 0.1978, 0.0167, 0.0042], ["Ge", 0.0182, 0.7249, 0.9951], ["Ge", 0.2279, 0.5183, 0.994], ["Ge", 0.5379, 0.2436, 0.0034], ["Ge", 0.7164, 0.0265, 0.0032], ["Ge", 0.4879, 0.7919, 0.0012], ["Ge", 0.7422, 0.4851, 0.997], ["Al", 0.7952, 0.7472, 0.6364], ["O", 0.5079, 0.7547, 0.9472], ["O", 0.7411, 0.2073, 0.4852], ["Zr", 0.4796, 0.3953, 0.7004], ["O", 0.4636, 0.3125, 0.816], ["Al", 0.397, 0.3355, 0.9356], ["Al", 0.6257, 0.8599, 0.8747], ["Al", 0.8516, 0.1065, 0.7255], ["Al", 0.9884, 0.0471, 0.7875], ["O", 0.2892, 0.8802, 0.5635], ["Al", 0.4124, 0.7979, 0.5543], ["O", 0.3725, 0.2957, 0.6687], ["O", 0.887, 0.5207, 0.8987], ["O", 0.5291, 0.5783, 0.7261], ["Al", 0.7974, 0.6859, 0.7904], ["Al", 0.5659, 0.2596, 0.7796], ["Al", 0.1213, 0.1443, 0.4975], ["O", 0.9918, 0.2098, 0.5062], ["O", 0.865, 0.3667, 0.4523], ["O", 0.5114, 0.7848, 0.8554], ["O", 0.2436, 0.8359, 0.8145], ["O", 0.7921, 0.2578, 0.5629], ["O", 0.1684, 0.6506, 0.7696], ["O", 0.5868, 0.5786, 0.8874], ["Al", 0.6233, 0.6591, 0.9285], ["Zr", 0.5551, 0.591, 0.606], ["Al", 0.6308, 0.9437, 0.597], ["O", 0.8916, 0.7421, 0.5992], ["O", 0.03, 0.7427, 0.8288], ["Zr", 0.8899, 0.3301, 0.5222], ["O", 0.3109, 0.0837, 0.6129], ["Al", 0.1977, 0.1422, 0.5822], ["Zr", 0.6867, 0.9517, 0.7766], ["Zr", 0.2376, 0.4827, 0.8817], ["Al", 0.1164, 0.3634, 0.6023], ["O", 0.6265, 0.1303, 0.9723], ["O", 0.1817, 0.9298, 0.9622], ["O", 0.4808, 0.5501, 0.8102], ["Al", 0.4266, 0.908, 0.7136], ["O", 0.852, 0.9999, 0.7666], ["O", 0.9116, 0.0781, 0.6731], ["O", 0.7285, 0.9964, 0.7086], ["O", 0.4849, 0.8852, 0.5953], ["O", 0.6594, 0.1584, 0.8016], ["O", 0.7169, 0.4565, 0.5152], ["O", 0.0317, 0.8617, 0.5415], ["O", 0.7931, 0.9519, 0.9674], ["O", 0.7129, 0.7783, 0.9112], ["O", 0.9754, 0.4988, 0.8076], ["Al", 0.232, 0.7776, 0.6875], ["O", 0.9163, 0.6107, 0.532], ["Al", 0.9637, 0.7159, 0.7067], ["O", 0.0319, 0.3501, 0.6499], ["Al", 0.1861, 0.9615, 0.9117], ["Al", 0.0321, 0.6323, 0.7919], ["Al", 0.9096, 0.3854, 0.9244], ["Zr", 0.583, 0.1032, 0.7027], ["Zr", 0.9729, 0.6845, 0.8839], ["O", 0.6705, 0.9062, 0.4742], ["O", 0.3339, 0.6516, 0.8722], ["O", 0.0772, 0.0387, 0.8333], ["Al", 0.4475, 0.8955, 0.9313], ["O", 0.3906, 0.6548, 0.5735], ["Al", 0.2489, 0.5788, 0.5752], ["O", 0.6808, 0.9211, 0.5482], ["Al", 0.8335, 0.8534, 0.9325], ["O", 0.5893, 0.4321, 0.5844], ["O", 0.6752, 0.3535, 0.8541], ["Zr", 0.6619, 0.2655, 0.6079], ["O", 0.9739, 0.1679, 0.7511], ["O", 0.475, 0.7931, 0.6856], ["O", 0.136, 0.8455, 0.8821], ["O", 0.7282, 0.895, 0.6327], ["Al", 0.3778, 0.434, 0.7991], ["O", 0.2899, 0.6367, 0.6996], ["Al", 0.5251, 0.3337, 0.8656], ["O", 0.814, 0.2658, 0.6425], ["Al", 0.9862, 0.7328, 0.5611], ["O", 0.7352, 0.2054, 0.7187], ["Al", 0.6092, 0.118, 0.9158], ["Al", 0.1683, 0.9024, 0.5306], ["O", 0.8657, 0.8073, 0.6811], ["O", 0.6327, 0.3702, 0.6681], ["O", 0.0987, 0.7813, 0.7113], ["O", 0.1158, 0.6473, 0.5617], ["O", 0.701, 0.7887, 0.7745], ["O", 0.709, 0.9355, 0.8396], ["O", 0.3315, 0.9079, 0.8985], ["Al", 0.2249, 0.5408, 0.7363], ["O", 0.3049, 0.228, 0.952], ["O", 0.7388, 0.7098, 0.4858], ["O", 0.4971, 0.2169, 0.734], ["O", 0.4621, 0.543, 0.6538], ["O", 0.5031, 0.3581, 0.9723], ["Al", 0.1796, 0.8148, 0.7622], ["O", 0.4185, 0.0315, 0.6817], ["O", 0.4234, 0.9229, 0.9831], ["O", 0.1071, 0.0361, 0.4619], ["Al", 0.8213, 0.9486, 0.6703], ["O", 0.6803, 0.6514, 0.6366], ["O", 0.0889, 0.2727, 0.8088], ["Zr", 0.9835, 0.3469, 0.7702], ["O", 0.5727, 0.2463, 0.547], ["O", 0.3433, 0.4456, 0.7471], ["Zr", 0.6607, 0.106, 0.5276], ["Al", 0.2892, 0.357, 0.5242], ["Al", 0.5856, 0.3906, 0.5321], ["O", 0.7325, 0.1288, 0.8858], ["O", 0.6656, 0.5953, 0.973], ["O", 0.3843, 0.9147, 0.4405], ["Al", 0.7634, 0.2255, 0.8375], ["O", 0.2928, 0.8594, 0.7303], ["O", 0.0661, 0.912, 0.7764], ["O", 0.5333, 0.9736, 0.7455], ["O", 0.6493, 0.6711, 0.552], ["Al", 0.7641, 0.3285, 0.6901], ["O", 0.0317, 0.463, 0.4858], ["Al", 0.3939, 0.1565, 0.6515], ["O", 0.921, 0.6824, 0.7582], ["Al", 0.7656, 0.6004, 0.524], ["Al", 0.9593, 0.2097, 0.6426], ["O", 0.1324, 0.103, 0.9061], ["O", 0.0138, 0.4031, 0.562], ["Zr", 0.0481, 0.203, 0.8591], ["O", 0.2524, 0.4586, 0.8248], ["Al", 0.2862, 0.794, 0.8634], ["O", 0.2287, 0.4932, 0.5288], ["Al", 0.1007, 0.8851, 0.8298], ["O", 0.886, 0.1181, 0.8326], ["O", 0.8996, 0.879, 0.4553], ["O", 0.2588, 0.8445, 0.6435], ["O", 0.4095, 0.4111, 0.8888], ["O", 0.945, 0.7539, 0.9468], ["O", 0.2248, 0.8135, 0.4914], ["O", 0.5657, 0.9696, 0.9091], ["O", 0.0717, 0.1856, 0.6072], ["O", 0.965, 0.5951, 0.6768], ["O", 0.1547, 0.3205, 0.8916], ["Al", 0.5878, 0.5343, 0.7711], ["O", 0.4452, 0.4008, 0.5041], ["O", 0.1049, 0.5895, 0.8894], ["Al", 0.6512, 0.7987, 0.5194], ["O", 0.2826, 0.4613, 0.9489], ["O", 0.0991, 0.4522, 0.7295], ["O", 0.7234, 0.5536, 0.7916], ["O", 0.8954, 0.9139, 0.8901], ["O", 0.8375, 0.3288, 0.8034], ["O", 0.2374, 0.2826, 0.5671], ["O", 0.8112, 0.3872, 0.965], ["O", 0.4952, 0.8158, 0.5089], ["O", 0.8867, 0.385, 0.7136], ["O", 0.5168, 0.0611, 0.4964], ["O", 0.1763, 0.0612, 0.5378], ["O", 0.2083, 0.48, 0.611], ["O", 0.8361, 0.6591, 0.842], ["Al", 0.062, 0.5269, 0.5328], ["Al", 0.0017, 0.4565, 0.6871], ["Al", 0.4454, 0.6508, 0.6919], ["O", 0.9036, 0.3026, 0.8797], ["Zr", 0.8151, 0.4741, 0.8414], ["Al", 0.4812, 0.6352, 0.8559], ["O", 0.1143, 0.1445, 0.9877], ["O", 0.5135, 0.2264, 0.9034], ["O", 0.1217, 0.6225, 0.9787], ["O", 0.5924, 0.3912, 0.7548], ["Al", 0.818, 0.0173, 0.8644], ["O", 0.6609, 0.0919, 0.5899], ["Al", 0.3379, 0.9284, 0.6127], ["O", 0.2344, 0.2558, 0.4859], ["O", 0.0263, 0.3127, 0.9539], ["O", 0.5496, 0.1661, 0.6458], ["Al", 0.1636, 0.2272, 0.9365]]}, "definitions": "The barrier for holes is the channel's valence edge less the insulator's, and that for electrons is the insulator's conduction edge less the channel's. By our own rule, the glass's valence edge passes over one filled level for every 20 anions, which in oxides usually puts it 0.2 to 0.7 eV under the highest, and with nitrogen can put it further. Its conduction edge passes over up to as many empty levels that are spread over fewer than ten atoms.", "notes_on_the_results": {"caveats": ["The channel has next to no gap in this calculation, and any that the real one has would lower the barrier for electrons."]}, "run_times": ["r²SCAN and HSE06 on the channel's crystal in our DFT code (8 atoms): 55 s on 16 vCPUs (Intel Xeon).", "melt, quench and vibrations of the glass with PET-MAD, 6 runs (117 atoms): 1,742 to 2,036 s each on 4 vCPUs (AMD EPYC).", "r²SCAN relaxation of the glass in our DFT code, 6 runs (117 atoms): 76 to 155 s each on 16 vCPUs (AMD EPYC).", "levels of the glass in our DFT code, once with HSE06 and twice with dielectric-dependent PBE0, 6 runs (117 atoms): 183 to 351 s each on 16 vCPUs (AMD EPYC, Intel Xeon).", "melt and quench of the insulator on the channel with PET-MAD, 10 runs (260 atoms): 1,237 to 2,279 s each on 16 vCPUs (AMD EPYC).", "r²SCAN relaxation of the stack in our DFT code, 10 runs (260 atoms): 225 to 798 s each on 16 vCPUs (AMD EPYC, Intel Xeon)."]}